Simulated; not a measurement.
{"formula": "Hg2BrCl", "space_group": "I4mm", "property": "band gap", "method": {"name": "HSE06, without phonons or spin–orbit coupling, but for the values that name the coupling", "program": "dft", "known_error": ""}, "notes": ["HSE06's band edges were sought on its k-mesh, at points where the ground state's bands lie at or near their edges, and where its own levels pointed to a narrower gap. So a place that symmetry doesn't fix is usually taken from those bands, and is only rough.", "The change that spin–orbit coupling makes to the gap is from HSE06 made self-consistent with it.", "Coordinates of k are in the reciprocal axes of the conventional cell."], "structure": {"cell": {"a": 4.522, "c": 11.117}, "sites": [["Hg", "2a", 0, 0, 0], ["Hg", "2a", 0, 0, 0.231], ["Br", "2a", 0, 0, 0.4624], ["Cl", "2a", 0, 0, 0.7786]], "relaxed_in": "r²SCAN+rVV10", "starting_structure": "a calculated one from the Open Quantum Materials Database"}, "values": {"band_gap_eV": 2.99, "gap_type": "indirect", "valence_top_at": "near k = (0.46, 0, 0)", "conduction_bottom_at": "near k = (0, 0, 0.63)", "least_direct_gap_eV": 3.74, "least_direct_gap_at": "near k = (0.02, 0.02, 0.73)", "band_gap_with_spin_orbit_eV": 2.98, "least_direct_gap_with_spin_orbit_eV": 3.75}, "ground_state": {"method": "r²SCAN+rVV10", "program": "dft", "energy_above_hull_meV_per_atom": 3, "band_gap_eV": 2.39, "band_gap_with_spin_orbit_eV": 2.38, "magnetic_order": "none"}, "run_times": {"this_property": ["HSE06 single point with band energies, 2 runs (4 atoms): 8 s (32 k-points, bands at 3 k-points) and 15 s (75 k-points, bands at 7 k-points) on 16 vCPUs (Intel Xeon).", "HSE06+SOC single point with band energies (4 atoms, 32 k-points, bands at 3 k-points): 44 s on 16 vCPUs (Intel Xeon).", "Together these used 18 vCPU-minutes."]}}